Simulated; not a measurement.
{"material": "amorphous Zr₀.₇Sr₀.₃O₁.₇ on 4H-SiC", "family": "amorphous insulators on GaN and silicon carbide", "design": {"channel": "4H-SiC", "host": "Zr", "guest": "Sr", "share": 0.3, "nitrogen": 0}, "what": "one periodic stack of amorphous Zr₀.₇Sr₀.₃O₁.₇ and 4H-SiC(0001), with two interfaces", "formula": "Sr10Zr24C120H24O70Si120", "method": "Quenched from the melt with the learned potential PET-MAD, and partly relaxed in r²SCAN with the channel's inner planes held. The barriers use this stack's line-up, HSE06 edges for the channel, and dielectric-dependent PBE0 edges for the vibrating glass. The channel is two mirrored halves, whose backs are capped with hydrogen and face each other across a gap.", "check_against_measurements": {"summary": "Barriers for holes were compared with 18 photoemission values from three groups, mostly of simple oxides on GaN. A change of insulator within one group's values was 0.63 eV off, against 1.03 eV for predicting no change, but among the metal oxides alone it was hardly better than predicting no change. Barriers for electrons failed the same check (1.6 eV off, no better than no change), and oxynitrides, the interface's own dipole and the other properties are unchecked.", "properties": {"barrier for holes": {"bar": "missed, with an error in a change of 0.63 eV, where 0.5 was allowed and predicting no change gives 1.03", "least_change_taken_as_resolved": "0.65 eV"}}, "failed": {"barrier for electrons": "an error in a change of 1.63 eV, against a bar of 0.50 and 1.60 for predicting no change"}}, "known_limit": "Against 12 measured cases on GaN and SiC, ten of this method's conduction edges were within about 0.8 eV, as often high as low. MgO's was about 3 eV too low, and that of an oxide of Al and Ti 1.5 eV too high. So a change in the barrier for electrons between insulators was no better than predicting none.", "caveats": ["By our own rule, a cell is partly crystallised if its cations' strongest Bragg peak is over half a perfect crystal's. Glassy ones have 0.15 to 0.4 of it, and some lie between.", "The hybrid's gaps of these glasses can miss those of real films by about 2 eV either way. Silica's is 9.9 eV against a measured 8.9 (Afanas'ev and Stesmans, 2000), and MgO's barriers on GaN are 2.3 eV for holes and 0.1 for electrons, against a measured 1.2 and 2.8 (Supardan and colleagues, 2019)."], "quench_ps": 13.8, "partly_crystallised": false, "strongest_bragg_peak_of_the_cations": 0.354, "barriers_ev": {"electrons": 0.208, "holes": 2.47}, "r2scan_gap_at_one_k_point_ev": 1.899, "largest_force_left_ev_angstrom": 0.2, "structure_from_learned_potential": {"lattice_angstrom": [[9.228, 5.328, 0.0], [-9.228, 5.328, 0.0], [0.0, 0.0, 45.765]], "sites_fractional": [["Si", 0.0042, 0.4958, 0.5994], ["Si", 0.163, 0.831, 0.6008], ["Si", 0.0066, 0.0012, 0.6009], ["Si", 0.1722, 0.3365, 0.5995], ["Si", 0.3351, 0.6693, 0.5889], ["Si", 0.3407, 0.1748, 0.5994], ["Si", 0.5087, 0.5033, 0.5989], ["Si", 0.6642, 0.8344, 0.5989], ["Si", 0.4912, 0.9955, 0.6005], ["Si", 0.6716, 0.3352, 0.6002], ["Si", 0.8345, 0.6711, 0.5999], ["Si", 0.8439, 0.1687, 0.6], ["C", 0.1663, 0.6664, 0.585], ["C", 0.3301, 0.0012, 0.5859], ["C", 0.1715, 0.1709, 0.5859], ["C", 0.3388, 0.502, 0.5853], ["C", 0.5006, 0.8368, 0.5835], ["C", 0.5069, 0.3372, 0.5848], ["C", 0.6682, 0.6696, 0.5848], ["C", 0.8365, 0.9998, 0.5862], ["C", 0.669, 0.1646, 0.5876], ["C", 0.8382, 0.5018, 0.5864], ["C", 0.0015, 0.8341, 0.5852], ["C", 0.0054, 0.3335, 0.5846], ["Si", 0.1653, 0.6669, 0.543], ["Si", 0.3322, 0.0006, 0.5445], ["Si", 0.1668, 0.1666, 0.5445], ["Si", 0.3343, 0.4992, 0.543], ["Si", 0.5011, 0.8351, 0.5425], ["Si", 0.5018, 0.3339, 0.5439], ["Si", 0.6676, 0.6672, 0.5439], ["Si", 0.8344, 0.9999, 0.5446], ["Si", 0.667, 0.1664, 0.545], ["Si", 0.8338, 0.5, 0.5446], ["Si", 0.0002, 0.834, 0.5444], ["Si", 0.0002, 0.3325, 0.5438], ["C", 0.1667, 0.5, 0.5302], ["C", 0.3333, 0.8333, 0.5302], ["C", 0.1667, 1.0, 0.5302], ["C", 0.3333, 0.3333, 0.5302], ["C", 0.5, 0.6667, 0.5302], ["C", 0.5, 0.1667, 0.5302], ["C", 0.6667, 0.5, 0.5302], ["C", 0.8333, 0.8333, 0.5302], ["C", 0.6667, 1.0, 0.5302], ["C", 0.8333, 0.3333, 0.5302], ["C", 0.0, 0.6667, 0.5302], ["C", 0.0, 0.1667, 0.5302], ["Si", 0.1667, 0.5, 0.4888], ["Si", 0.3333, 0.8333, 0.4888], ["Si", 0.1667, 1.0, 0.4888], ["Si", 0.3333, 0.3333, 0.4888], ["Si", 0.5, 0.6667, 0.4888], ["Si", 0.5, 0.1667, 0.4888], ["Si", 0.6667, 0.5, 0.4888], ["Si", 0.8333, 0.8333, 0.4888], ["Si", 0.6667, 1.0, 0.4888], ["Si", 0.8333, 0.3333, 0.4888], ["Si", 0.0, 0.6667, 0.4888], ["Si", 0.0, 0.1667, 0.4888], ["C", 0.1667, 0.6667, 0.475], ["C", 0.3333, 0.0, 0.475], ["C", 0.1667, 0.1667, 0.475], ["C", 0.3333, 0.5, 0.475], ["C", 0.5, 0.8333, 0.475], ["C", 0.5, 0.3333, 0.475], ["C", 0.6667, 0.6667, 0.475], ["C", 0.8333, 0.0, 0.475], ["C", 0.6667, 0.1667, 0.475], ["C", 0.8333, 0.5, 0.475], ["C", 0.0, 0.8333, 0.475], ["C", 0.0, 0.3333, 0.475], ["Si", 0.1667, 0.6667, 0.4337], ["Si", 0.3333, 0.0, 0.4337], ["Si", 0.1667, 0.1667, 0.4337], ["Si", 0.3333, 0.5, 0.4337], ["Si", 0.5, 0.8333, 0.4337], ["Si", 0.5, 0.3333, 0.4337], ["Si", 0.6667, 0.6667, 0.4337], ["Si", 0.8333, 0.0, 0.4337], ["Si", 0.6667, 0.1667, 0.4337], ["Si", 0.8333, 0.5, 0.4337], ["Si", 0.0, 0.8333, 0.4337], ["Si", 0.0, 0.3333, 0.4337], ["C", 1.0, 0.5, 0.4201], ["C", 0.1667, 0.8333, 0.4201], ["C", 0.0, 0.0, 0.4201], ["C", 0.1667, 0.3333, 0.4201], ["C", 0.3333, 0.6667, 0.4201], ["C", 0.3333, 0.1667, 0.4201], ["C", 0.5, 0.5, 0.4201], ["C", 0.6667, 0.8333, 0.4201], ["C", 0.5, 1.0, 0.4201], ["C", 0.6667, 0.3333, 0.4201], ["C", 0.8333, 0.6667, 0.4201], ["C", 0.8333, 0.1667, 0.4201], ["Si", 1.0, 0.5, 0.3787], ["Si", 0.1667, 0.8333, 0.3787], ["Si", 0.0, 0.0, 0.3787], ["Si", 0.1667, 0.3333, 0.3787], ["Si", 0.3333, 0.6667, 0.3787], ["Si", 0.3333, 0.1667, 0.3787], ["Si", 0.5, 0.5, 0.3787], ["Si", 0.6667, 0.8333, 0.3787], ["Si", 0.5, 1.0, 0.3787], ["Si", 0.6667, 0.3333, 0.3787], ["Si", 0.8333, 0.6667, 0.3787], ["Si", 0.8333, 0.1667, 0.3787], ["C", 0.1667, 0.6667, 0.365], ["C", 0.3333, 0.0, 0.365], ["C", 0.1667, 0.1667, 0.365], ["C", 0.3333, 0.5, 0.365], ["C", 0.5, 0.8333, 0.365], ["C", 0.5, 0.3333, 0.365], ["C", 0.6667, 0.6667, 0.365], ["C", 0.8333, 0.0, 0.365], ["C", 0.6667, 0.1667, 0.365], ["C", 0.8333, 0.5, 0.365], ["C", 0.0, 0.8333, 0.365], ["C", 0.0, 0.3333, 0.365], ["H", 0.1667, 0.6667, 0.3416], ["H", 0.3333, 0.0, 0.3416], ["H", 0.1667, 0.1667, 0.3416], ["H", 0.3333, 0.5, 0.3416], ["H", 0.5, 0.8333, 0.3416], ["H", 0.5, 0.3333, 0.3416], ["H", 0.6667, 0.6667, 0.3416], ["H", 0.8333, 0.0, 0.3416], ["H", 0.6667, 0.1667, 0.3416], ["H", 0.8333, 0.5, 0.3416], ["H", 0.0, 0.8333, 0.3416], ["H", 0.0, 0.3333, 0.3416], ["Si", 0.9983, 0.5011, 0.0017], ["Si", 0.1706, 0.837, 0.9988], ["Si", 0.9985, 0.0021, 0.998], ["Si", 0.161, 0.3309, 0.0008], ["Si", 0.331, 0.6628, 0.9998], ["Si", 0.3343, 0.1748, 0.9978], ["Si", 0.5018, 0.5029, 0.0015], ["Si", 0.6661, 0.8344, 0.999], ["Si", 0.5013, 0.0017, 0.9976], ["Si", 0.6673, 0.3337, 0.0017], ["Si", 0.8333, 0.6656, 0.0001], ["Si", 0.8336, 0.17, 0.9995], ["C", 0.1672, 0.6685, 0.0136], ["C", 0.3344, 0.0046, 0.0123], ["C", 0.1637, 0.1661, 0.0132], ["C", 0.3308, 0.4973, 0.0138], ["C", 0.4982, 0.8316, 0.0124], ["C", 0.5009, 0.3361, 0.014], ["C", 0.6686, 0.6698, 0.014], ["C", 0.8326, 0.0016, 0.0125], ["C", 0.6671, 0.1659, 0.0139], ["C", 0.834, 0.5022, 0.0149], ["C", 0.0011, 0.8356, 0.0118], ["C", 0.9985, 0.3346, 0.0144], ["Si", 0.1672, 0.6676, 0.0549], ["Si", 0.3337, 0.0011, 0.054], ["Si", 0.166, 0.166, 0.0546], ["Si", 0.3327, 0.4994, 0.0551], ["Si", 0.4997, 0.8332, 0.0542], ["Si", 0.4997, 0.3333, 0.055], ["Si", 0.6672, 0.6674, 0.0551], ["Si", 0.8331, 0.0003, 0.0544], ["Si", 0.6665, 0.1659, 0.0548], ["Si", 0.8334, 0.5006, 0.0555], ["Si", 0.0006, 0.8343, 0.0542], ["Si", 0.9995, 0.3332, 0.0554], ["C", 0.1667, 0.5, 0.0687], ["C", 0.3333, 0.8333, 0.0687], ["C", 0.1667, 1.0, 0.0687], ["C", 0.3333, 0.3333, 0.0687], ["C", 0.5, 0.6667, 0.0687], ["C", 0.5, 0.1667, 0.0687], ["C", 0.6667, 0.5, 0.0687], ["C", 0.8333, 0.8333, 0.0687], ["C", 0.6667, 1.0, 0.0687], ["C", 0.8333, 0.3333, 0.0687], ["C", 0.0, 0.6667, 0.0687], ["C", 0.0, 0.1667, 0.0687], ["Si", 0.1667, 0.5, 0.11], ["Si", 0.3333, 0.8333, 0.11], ["Si", 0.1667, 1.0, 0.11], ["Si", 0.3333, 0.3333, 0.11], ["Si", 0.5, 0.6667, 0.11], ["Si", 0.5, 0.1667, 0.11], ["Si", 0.6667, 0.5, 0.11], ["Si", 0.8333, 0.8333, 0.11], ["Si", 0.6667, 1.0, 0.11], ["Si", 0.8333, 0.3333, 0.11], ["Si", 0.0, 0.6667, 0.11], ["Si", 0.0, 0.1667, 0.11], ["C", 0.1667, 0.6667, 0.1238], ["C", 0.3333, 0.0, 0.1238], ["C", 0.1667, 0.1667, 0.1238], ["C", 0.3333, 0.5, 0.1238], ["C", 0.5, 0.8333, 0.1238], ["C", 0.5, 0.3333, 0.1238], ["C", 0.6667, 0.6667, 0.1238], ["C", 0.8333, 0.0, 0.1238], ["C", 0.6667, 0.1667, 0.1238], ["C", 0.8333, 0.5, 0.1238], ["C", 0.0, 0.8333, 0.1238], ["C", 0.0, 0.3333, 0.1238], ["Si", 0.1667, 0.6667, 0.1651], ["Si", 0.3333, 0.0, 0.1651], ["Si", 0.1667, 0.1667, 0.1651], ["Si", 0.3333, 0.5, 0.1651], ["Si", 0.5, 0.8333, 0.1651], ["Si", 0.5, 0.3333, 0.1651], ["Si", 0.6667, 0.6667, 0.1651], ["Si", 0.8333, 0.0, 0.1651], ["Si", 0.6667, 0.1667, 0.1651], ["Si", 0.8333, 0.5, 0.1651], ["Si", 0.0, 0.8333, 0.1651], ["Si", 0.0, 0.3333, 0.1651], ["C", 1.0, 0.5, 0.1787], ["C", 0.1667, 0.8333, 0.1787], ["C", 0.0, 0.0, 0.1787], ["C", 0.1667, 0.3333, 0.1787], ["C", 0.3333, 0.6667, 0.1787], ["C", 0.3333, 0.1667, 0.1787], ["C", 0.5, 0.5, 0.1787], ["C", 0.6667, 0.8333, 0.1787], ["C", 0.5, 1.0, 0.1787], ["C", 0.6667, 0.3333, 0.1787], ["C", 0.8333, 0.6667, 0.1787], ["C", 0.8333, 0.1667, 0.1787], ["Si", 1.0, 0.5, 0.2201], ["Si", 0.1667, 0.8333, 0.2201], ["Si", 0.0, 0.0, 0.2201], ["Si", 0.1667, 0.3333, 0.2201], ["Si", 0.3333, 0.6667, 0.2201], ["Si", 0.3333, 0.1667, 0.2201], ["Si", 0.5, 0.5, 0.2201], ["Si", 0.6667, 0.8333, 0.2201], ["Si", 0.5, 1.0, 0.2201], ["Si", 0.6667, 0.3333, 0.2201], ["Si", 0.8333, 0.6667, 0.2201], ["Si", 0.8333, 0.1667, 0.2201], ["C", 0.1667, 0.6667, 0.2338], ["C", 0.3333, 0.0, 0.2338], ["C", 0.1667, 0.1667, 0.2338], ["C", 0.3333, 0.5, 0.2338], ["C", 0.5, 0.8333, 0.2338], ["C", 0.5, 0.3333, 0.2338], ["C", 0.6667, 0.6667, 0.2338], ["C", 0.8333, 0.0, 0.2338], ["C", 0.6667, 0.1667, 0.2338], ["C", 0.8333, 0.5, 0.2338], ["C", 0.0, 0.8333, 0.2338], ["C", 0.0, 0.3333, 0.2338], ["H", 0.1667, 0.6667, 0.2572], ["H", 0.3333, 0.0, 0.2572], ["H", 0.1667, 0.1667, 0.2572], ["H", 0.3333, 0.5, 0.2572], ["H", 0.5, 0.8333, 0.2572], ["H", 0.5, 0.3333, 0.2572], ["H", 0.6667, 0.6667, 0.2572], ["H", 0.8333, 0.0, 0.2572], ["H", 0.6667, 0.1667, 0.2572], ["H", 0.8333, 0.5, 0.2572], ["H", 0.0, 0.8333, 0.2572], ["H", 0.0, 0.3333, 0.2572], ["O", 0.1984, 0.6678, 0.7728], ["Zr", 0.8656, 0.2223, 0.8633], ["Zr", 0.2096, 0.8562, 0.8574], ["O", 0.6833, 0.3389, 0.9668], ["Zr", 0.8232, 0.5109, 0.8352], ["O", 0.6341, 0.8296, 0.6333], ["O", 0.918, 0.1679, 0.8232], ["O", 0.9822, 0.6106, 0.7285], ["O", 0.9524, 0.3079, 0.7504], ["Zr", 0.8176, 0.3421, 0.9363], ["O", 0.6433, 0.3138, 0.9127], ["O", 0.9934, 0.5001, 0.9653], ["O", 0.6692, 0.3378, 0.6364], ["O", 0.4949, 0.2549, 0.8195], ["Zr", 0.1846, 0.218, 0.8652], ["Zr", 0.1543, 0.6578, 0.9385], ["O", 0.1258, 0.0044, 0.8509], ["Zr", 0.2043, 0.6829, 0.7262], ["O", 0.9638, 0.0671, 0.8833], ["O", 0.4276, 0.8246, 0.7421], ["O", 0.1891, 0.3595, 0.6352], ["Sr", 0.5064, 0.5336, 0.8093], ["O", 0.803, 0.7676, 0.9016], ["Zr", 0.7329, 0.9848, 0.8098], ["O", 0.1773, 0.5479, 0.6936], ["O", 0.8756, 0.1841, 0.6358], ["O", 0.6722, 0.8276, 0.9628], ["O", 0.6626, 0.5406, 0.8503], ["O", 0.6417, 0.2959, 0.7379], ["Sr", 0.0869, 0.406, 0.8021], ["O", 0.9741, 0.5076, 0.9102], ["Zr", 0.1288, 0.549, 0.8769], ["O", 0.5174, 0.7928, 0.8013], ["O", 0.7789, 0.9822, 0.767], ["O", 0.4171, 0.4071, 0.6965], ["O", 0.1949, 0.264, 0.9134], ["Sr", 0.9114, 0.7887, 0.7546], ["O", 0.706, 0.3071, 0.8578], ["O", 0.2551, 0.5581, 0.912], ["O", 0.7885, 0.8453, 0.8287], ["O", 0.4693, 0.1641, 0.6889], ["Zr", 0.5305, 0.1105, 0.8435], ["Sr", 0.4007, 0.6364, 0.6586], ["O", 0.651, 0.0413, 0.7157], ["Zr", 0.6924, 0.686, 0.9387], ["O", 0.5065, 0.5001, 0.6348], ["Zr", 0.3256, 0.4502, 0.9372], ["Zr", 0.5748, 0.4071, 0.8856], ["O", 0.3959, 0.0061, 0.8757], ["O", 0.3838, 0.2548, 0.8771], ["O", 0.675, 0.0381, 0.8527], ["O", 0.0967, 0.3485, 0.8694], ["Zr", 0.9954, 0.1539, 0.9325], ["O", 0.4643, 0.9689, 0.6348], ["Zr", 0.9529, 0.1135, 0.7361], ["Sr", 0.2478, 0.1288, 0.7961], ["O", 0.1477, 0.3268, 0.9642], ["Zr", 0.0385, 0.3323, 0.6653], ["O", 0.8244, 0.6762, 0.6348], ["Sr", 0.9433, 0.6008, 0.6663], ["Sr", 0.2203, 0.0073, 0.6658], ["O", 0.2548, 0.3249, 0.8258], ["Zr", 0.9009, 0.8653, 0.8641], ["Zr", 0.629, 0.8351, 0.7316], ["O", 0.963, 0.4413, 0.8438], ["O", 0.9915, 0.0136, 0.9616], ["O", 0.2577, 0.8742, 0.7086], ["O", 0.1456, 0.8044, 0.6355], ["O", 0.0775, 0.0628, 0.7571], ["O", 0.6397, 0.6539, 0.7494], ["O", 0.2316, 0.6845, 0.8439], ["O", 0.8244, 0.6569, 0.964], ["Zr", 0.5914, 0.2638, 0.7822], ["O", 0.1826, 0.7608, 0.8985], ["O", 0.8544, 0.1905, 0.9633], ["Zr", 0.8535, 0.3903, 0.7267], ["O", 0.3102, 0.6351, 0.9638], ["O", 0.0198, 0.0031, 0.6359], ["O", 0.6162, 0.0974, 0.8007], ["O", 0.3356, 0.2005, 0.9633], ["O", 0.0208, 0.4856, 0.6345], ["Zr", 0.378, 0.8469, 0.7873], ["O", 0.7783, 0.4647, 0.7929], ["O", 0.1752, 0.8248, 0.9627], ["O", 0.5076, 0.0041, 0.9629], ["O", 0.0279, 0.1928, 0.6952], ["O", 0.5206, 0.5265, 0.9117], ["O", 0.5721, 0.7467, 0.6945], ["O", 0.4081, 0.0526, 0.7643], ["O", 0.5044, 0.5216, 0.9655], ["O", 0.871, 0.3462, 0.6867], ["Sr", 0.3978, 0.0753, 0.9291], ["O", 0.9723, 0.7175, 0.8499], ["Zr", 0.5222, 0.3582, 0.6637], ["Zr", 0.4653, 0.0408, 0.723], ["Zr", 0.5563, 0.4598, 0.7282], ["O", 0.8585, 0.2099, 0.9089], ["O", 0.3629, 0.2013, 0.6348], ["O", 0.8461, 0.9084, 0.7181], ["Sr", 0.6609, 0.1165, 0.6632], ["Sr", 0.8091, 0.8537, 0.6655], ["O", 0.4654, 0.3548, 0.7675], ["O", 0.3295, 0.9506, 0.8195], ["O", 0.6967, 0.4851, 0.6952]]}, "structure_after_r2scan": {"lattice_angstrom": [[9.228, 5.328, 0.0], [-9.228, 5.328, 0.0], [0.0, 0.0, 45.765]], "sites_fractional": [["Si", 0.0015, 0.4927, 0.5998], ["Si", 0.1587, 0.823, 0.5997], ["Si", 0.011, 0.0005, 0.5997], ["Si", 0.1704, 0.335, 0.5991], ["Si", 0.334, 0.6673, 0.589], ["Si", 0.3373, 0.1703, 0.5983], ["Si", 0.5067, 0.5003, 0.5988], ["Si", 0.6617, 0.8306, 0.5994], ["Si", 0.4875, 0.9918, 0.6004], ["Si", 0.6705, 0.3358, 0.6005], ["Si", 0.8337, 0.6747, 0.6006], ["Si", 0.8436, 0.1649, 0.6002], ["C", 0.1645, 0.661, 0.5844], ["C", 0.3271, 0.997, 0.5856], ["C", 0.1716, 0.1711, 0.5851], ["C", 0.3377, 0.5005, 0.5852], ["C", 0.4996, 0.835, 0.5838], ["C", 0.5051, 0.3344, 0.5847], ["C", 0.666, 0.6673, 0.5849], ["C", 0.8359, 0.9962, 0.5866], ["C", 0.668, 0.1635, 0.5885], ["C", 0.8372, 0.5029, 0.5872], ["C", 0.0005, 0.8321, 0.5845], ["C", 0.0029, 0.331, 0.5847], ["Si", 0.165, 0.6658, 0.5428], ["Si", 0.3316, 0.9997, 0.5443], ["Si", 0.1668, 0.1669, 0.544], ["Si", 0.3342, 0.4993, 0.5428], ["Si", 0.5008, 0.8347, 0.5426], ["Si", 0.5018, 0.3338, 0.5439], ["Si", 0.6674, 0.6669, 0.5441], ["Si", 0.8341, 0.9989, 0.5447], ["Si", 0.6668, 0.1662, 0.5453], ["Si", 0.8338, 0.5005, 0.545], ["Si", 0.9999, 0.8334, 0.5441], ["Si", 0.9997, 0.332, 0.5439], ["C", 0.1667, 0.5, 0.5302], ["C", 0.3333, 0.8333, 0.5302], ["C", 0.1667, 1.0, 0.5302], ["C", 0.3333, 0.3333, 0.5302], ["C", 0.5, 0.6667, 0.5302], ["C", 0.5, 0.1667, 0.5302], ["C", 0.6667, 0.5, 0.5302], ["C", 0.8333, 0.8333, 0.5302], ["C", 0.6667, 1.0, 0.5302], ["C", 0.8333, 0.3333, 0.5302], ["C", 0.0, 0.6667, 0.5302], ["C", 0.0, 0.1667, 0.5302], ["Si", 0.1667, 0.5, 0.4888], ["Si", 0.3333, 0.8333, 0.4888], ["Si", 0.1667, 1.0, 0.4888], ["Si", 0.3333, 0.3333, 0.4888], ["Si", 0.5, 0.6667, 0.4888], ["Si", 0.5, 0.1667, 0.4888], ["Si", 0.6667, 0.5, 0.4888], ["Si", 0.8333, 0.8333, 0.4888], ["Si", 0.6667, 1.0, 0.4888], ["Si", 0.8333, 0.3333, 0.4888], ["Si", 0.0, 0.6667, 0.4888], ["Si", 0.0, 0.1667, 0.4888], ["C", 0.1667, 0.6667, 0.475], ["C", 0.3333, 0.0, 0.475], ["C", 0.1667, 0.1667, 0.475], ["C", 0.3333, 0.5, 0.475], ["C", 0.5, 0.8333, 0.475], ["C", 0.5, 0.3333, 0.475], ["C", 0.6667, 0.6667, 0.475], ["C", 0.8333, 0.0, 0.475], ["C", 0.6667, 0.1667, 0.475], ["C", 0.8333, 0.5, 0.475], ["C", 0.0, 0.8333, 0.475], ["C", 0.0, 0.3333, 0.475], ["Si", 0.1667, 0.6667, 0.4337], ["Si", 0.3333, 0.0, 0.4337], ["Si", 0.1667, 0.1667, 0.4337], ["Si", 0.3333, 0.5, 0.4337], ["Si", 0.5, 0.8333, 0.4337], ["Si", 0.5, 0.3333, 0.4337], ["Si", 0.6667, 0.6667, 0.4337], ["Si", 0.8333, 0.0, 0.4337], ["Si", 0.6667, 0.1667, 0.4337], ["Si", 0.8333, 0.5, 0.4337], ["Si", 0.0, 0.8333, 0.4337], ["Si", 0.0, 0.3333, 0.4337], ["C", 1.0, 0.5, 0.4201], ["C", 0.1667, 0.8333, 0.4201], ["C", 0.0, 0.0, 0.4201], ["C", 0.1667, 0.3333, 0.4201], ["C", 0.3333, 0.6667, 0.4201], ["C", 0.3333, 0.1667, 0.4201], ["C", 0.5, 0.5, 0.4201], ["C", 0.6667, 0.8333, 0.4201], ["C", 0.5, 1.0, 0.4201], ["C", 0.6667, 0.3333, 0.4201], ["C", 0.8333, 0.6667, 0.4201], ["C", 0.8333, 0.1667, 0.4201], ["Si", 1.0, 0.5, 0.3787], ["Si", 0.1667, 0.8333, 0.3787], ["Si", 0.0, 0.0, 0.3787], ["Si", 0.1667, 0.3333, 0.3787], ["Si", 0.3333, 0.6667, 0.3787], ["Si", 0.3333, 0.1667, 0.3787], ["Si", 0.5, 0.5, 0.3787], ["Si", 0.6667, 0.8333, 0.3787], ["Si", 0.5, 1.0, 0.3787], ["Si", 0.6667, 0.3333, 0.3787], ["Si", 0.8333, 0.6667, 0.3787], ["Si", 0.8333, 0.1667, 0.3787], ["C", 0.1667, 0.6667, 0.365], ["C", 0.3333, 0.0, 0.365], ["C", 0.1667, 0.1667, 0.365], ["C", 0.3333, 0.5, 0.365], ["C", 0.5, 0.8333, 0.365], ["C", 0.5, 0.3333, 0.365], ["C", 0.6667, 0.6667, 0.365], ["C", 0.8333, 0.0, 0.365], ["C", 0.6667, 0.1667, 0.365], ["C", 0.8333, 0.5, 0.365], ["C", 0.0, 0.8333, 0.365], ["C", 0.0, 0.3333, 0.365], ["H", 0.1667, 0.6667, 0.3416], ["H", 0.3333, 0.0, 0.3416], ["H", 0.1667, 0.1667, 0.3416], ["H", 0.3333, 0.5, 0.3416], ["H", 0.5, 0.8333, 0.3416], ["H", 0.5, 0.3333, 0.3416], ["H", 0.6667, 0.6667, 0.3416], ["H", 0.8333, 0.0, 0.3416], ["H", 0.6667, 0.1667, 0.3416], ["H", 0.8333, 0.5, 0.3416], ["H", 0.0, 0.8333, 0.3416], ["H", 0.0, 0.3333, 0.3416], ["Si", 0.996, 0.499, 0.0022], ["Si", 0.1672, 0.8339, 0.9985], ["Si", 0.9964, 0.9985, 0.9997], ["Si", 0.1607, 0.3311, 0.0012], ["Si", 0.331, 0.6665, 0.0002], ["Si", 0.3336, 0.1759, 0.9975], ["Si", 0.4992, 0.5029, 0.0013], ["Si", 0.6643, 0.8331, 0.9989], ["Si", 0.501, 0.003, 0.9974], ["Si", 0.6668, 0.3346, 0.0013], ["Si", 0.8305, 0.6645, 0.0], ["Si", 0.8313, 0.1686, 0.0012], ["C", 0.1649, 0.6675, 0.0139], ["C", 0.3324, 0.0044, 0.0113], ["C", 0.1638, 0.1658, 0.0132], ["C", 0.3296, 0.4985, 0.0138], ["C", 0.4987, 0.834, 0.0126], ["C", 0.4995, 0.3358, 0.0136], ["C", 0.6663, 0.6686, 0.0139], ["C", 0.8307, 1.0, 0.0132], ["C", 0.6652, 0.1667, 0.0141], ["C", 0.8322, 0.5017, 0.0149], ["C", 0.9992, 0.8328, 0.0123], ["C", 0.9979, 0.3336, 0.0148], ["Si", 0.1665, 0.6672, 0.055], ["Si", 0.3332, 0.0011, 0.0537], ["Si", 0.1664, 0.1661, 0.0547], ["Si", 0.3325, 0.4995, 0.0551], ["Si", 0.5, 0.8337, 0.0543], ["Si", 0.4996, 0.3332, 0.0549], ["Si", 0.6667, 0.6671, 0.055], ["Si", 0.8323, 0.9996, 0.0548], ["Si", 0.666, 0.166, 0.055], ["Si", 0.8331, 0.5006, 0.0555], ["Si", 0.0002, 0.8332, 0.0544], ["Si", 0.9997, 0.3333, 0.0556], ["C", 0.1667, 0.5, 0.0687], ["C", 0.3333, 0.8333, 0.0687], ["C", 0.1667, 1.0, 0.0687], ["C", 0.3333, 0.3333, 0.0687], ["C", 0.5, 0.6667, 0.0687], ["C", 0.5, 0.1667, 0.0687], ["C", 0.6667, 0.5, 0.0687], ["C", 0.8333, 0.8333, 0.0687], ["C", 0.6667, 1.0, 0.0687], ["C", 0.8333, 0.3333, 0.0687], ["C", 0.0, 0.6667, 0.0687], ["C", 0.0, 0.1667, 0.0687], ["Si", 0.1667, 0.5, 0.11], ["Si", 0.3333, 0.8333, 0.11], ["Si", 0.1667, 1.0, 0.11], ["Si", 0.3333, 0.3333, 0.11], ["Si", 0.5, 0.6667, 0.11], ["Si", 0.5, 0.1667, 0.11], ["Si", 0.6667, 0.5, 0.11], ["Si", 0.8333, 0.8333, 0.11], ["Si", 0.6667, 1.0, 0.11], ["Si", 0.8333, 0.3333, 0.11], ["Si", 0.0, 0.6667, 0.11], ["Si", 0.0, 0.1667, 0.11], ["C", 0.1667, 0.6667, 0.1238], ["C", 0.3333, 0.0, 0.1238], ["C", 0.1667, 0.1667, 0.1238], ["C", 0.3333, 0.5, 0.1238], ["C", 0.5, 0.8333, 0.1238], ["C", 0.5, 0.3333, 0.1238], ["C", 0.6667, 0.6667, 0.1238], ["C", 0.8333, 0.0, 0.1238], ["C", 0.6667, 0.1667, 0.1238], ["C", 0.8333, 0.5, 0.1238], ["C", 0.0, 0.8333, 0.1238], ["C", 0.0, 0.3333, 0.1238], ["Si", 0.1667, 0.6667, 0.1651], ["Si", 0.3333, 0.0, 0.1651], ["Si", 0.1667, 0.1667, 0.1651], ["Si", 0.3333, 0.5, 0.1651], ["Si", 0.5, 0.8333, 0.1651], ["Si", 0.5, 0.3333, 0.1651], ["Si", 0.6667, 0.6667, 0.1651], ["Si", 0.8333, 0.0, 0.1651], ["Si", 0.6667, 0.1667, 0.1651], ["Si", 0.8333, 0.5, 0.1651], ["Si", 0.0, 0.8333, 0.1651], ["Si", 0.0, 0.3333, 0.1651], ["C", 1.0, 0.5, 0.1787], ["C", 0.1667, 0.8333, 0.1787], ["C", 0.0, 0.0, 0.1787], ["C", 0.1667, 0.3333, 0.1787], ["C", 0.3333, 0.6667, 0.1787], ["C", 0.3333, 0.1667, 0.1787], ["C", 0.5, 0.5, 0.1787], ["C", 0.6667, 0.8333, 0.1787], ["C", 0.5, 1.0, 0.1787], ["C", 0.6667, 0.3333, 0.1787], ["C", 0.8333, 0.6667, 0.1787], ["C", 0.8333, 0.1667, 0.1787], ["Si", 1.0, 0.5, 0.2201], ["Si", 0.1667, 0.8333, 0.2201], ["Si", 0.0, 0.0, 0.2201], ["Si", 0.1667, 0.3333, 0.2201], ["Si", 0.3333, 0.6667, 0.2201], ["Si", 0.3333, 0.1667, 0.2201], ["Si", 0.5, 0.5, 0.2201], ["Si", 0.6667, 0.8333, 0.2201], ["Si", 0.5, 1.0, 0.2201], ["Si", 0.6667, 0.3333, 0.2201], ["Si", 0.8333, 0.6667, 0.2201], ["Si", 0.8333, 0.1667, 0.2201], ["C", 0.1667, 0.6667, 0.2338], ["C", 0.3333, 0.0, 0.2338], ["C", 0.1667, 0.1667, 0.2338], ["C", 0.3333, 0.5, 0.2338], ["C", 0.5, 0.8333, 0.2338], ["C", 0.5, 0.3333, 0.2338], ["C", 0.6667, 0.6667, 0.2338], ["C", 0.8333, 0.0, 0.2338], ["C", 0.6667, 0.1667, 0.2338], ["C", 0.8333, 0.5, 0.2338], ["C", 0.0, 0.8333, 0.2338], ["C", 0.0, 0.3333, 0.2338], ["H", 0.1667, 0.6667, 0.2572], ["H", 0.3333, 0.0, 0.2572], ["H", 0.1667, 0.1667, 0.2572], ["H", 0.3333, 0.5, 0.2572], ["H", 0.5, 0.8333, 0.2572], ["H", 0.5, 0.3333, 0.2572], ["H", 0.6667, 0.6667, 0.2572], ["H", 0.8333, 0.0, 0.2572], ["H", 0.6667, 0.1667, 0.2572], ["H", 0.8333, 0.5, 0.2572], ["H", 0.0, 0.8333, 0.2572], ["H", 0.0, 0.3333, 0.2572], ["O", 0.194, 0.6623, 0.7707], ["Zr", 0.8567, 0.1814, 0.8631], ["Zr", 0.2007, 0.8154, 0.8581], ["O", 0.6821, 0.342, 0.9664], ["Zr", 0.8176, 0.4786, 0.8336], ["O", 0.6304, 0.8258, 0.6341], ["O", 0.8994, 0.1599, 0.8188], ["O", 0.979, 0.5928, 0.7262], ["O", 0.9778, 0.3011, 0.7486], ["Zr", 0.8059, 0.3235, 0.9365], ["O", 0.633, 0.2821, 0.9117], ["O", 0.9875, 0.4901, 0.966], ["O", 0.6692, 0.344, 0.6368], ["O", 0.4686, 0.2174, 0.8158], ["Zr", 0.1686, 0.1757, 0.8647], ["Zr", 0.1535, 0.6426, 0.9408], ["O", 0.1122, 0.9592, 0.8544], ["Zr", 0.2018, 0.6683, 0.725], ["O", 0.933, 0.0354, 0.8708], ["O", 0.427, 0.8142, 0.7406], ["O", 0.1873, 0.3591, 0.6348], ["Sr", 0.5665, 0.5783, 0.8041], ["O", 0.7937, 0.7562, 0.9003], ["Zr", 0.7258, 0.9742, 0.807], ["O", 0.1774, 0.5293, 0.6923], ["O", 0.8747, 0.1709, 0.6361], ["O", 0.6704, 0.8225, 0.9628], ["O", 0.6717, 0.5312, 0.8497], ["O", 0.6521, 0.2228, 0.7386], ["Sr", 0.1026, 0.3929, 0.8082], ["O", 0.9652, 0.4861, 0.9114], ["Zr", 0.1199, 0.5086, 0.881], ["O", 0.5157, 0.7769, 0.7969], ["O", 0.7735, 0.99, 0.7628], ["O", 0.3842, 0.3752, 0.6928], ["O", 0.1693, 0.2061, 0.9139], ["Sr", 0.9175, 0.7671, 0.7494], ["O", 0.6795, 0.2816, 0.8556], ["O", 0.2402, 0.504, 0.9157], ["O", 0.7809, 0.8222, 0.8227], ["O", 0.4658, 0.1485, 0.6877], ["Zr", 0.5153, 0.0838, 0.841], ["Sr", 0.4088, 0.6317, 0.6598], ["O", 0.6243, 0.9849, 0.7051], ["Zr", 0.6838, 0.6766, 0.9382], ["O", 0.5019, 0.493, 0.6346], ["Zr", 0.3281, 0.3891, 0.9356], ["Zr", 0.5736, 0.3806, 0.8833], ["O", 0.387, 0.9806, 0.8743], ["O", 0.3763, 0.236, 0.8777], ["O", 0.6616, 0.0112, 0.8497], ["O", 0.094, 0.3169, 0.8679], ["Zr", 0.9882, 0.1466, 0.9377], ["O", 0.4558, 0.9641, 0.6348], ["Zr", 0.9574, 0.0997, 0.7346], ["Sr", 0.2202, 0.0743, 0.7971], ["O", 0.1467, 0.3197, 0.9644], ["Zr", 0.0433, 0.3343, 0.6659], ["O", 0.8252, 0.6941, 0.6353], ["Sr", 0.9072, 0.5766, 0.6655], ["Sr", 0.2265, 0.9813, 0.6632], ["O", 0.2206, 0.2595, 0.825], ["Zr", 0.8807, 0.8245, 0.8605], ["Zr", 0.631, 0.8265, 0.7329], ["O", 0.946, 0.4066, 0.8484], ["O", 0.9867, 0.0006, 0.9636], ["O", 0.2518, 0.8562, 0.7073], ["O", 0.1346, 0.7821, 0.6338], ["O", 0.0714, 0.0341, 0.7549], ["O", 0.6572, 0.6625, 0.7539], ["O", 0.2174, 0.638, 0.8465], ["O", 0.8184, 0.6558, 0.9639], ["Zr", 0.5688, 0.2462, 0.7781], ["O", 0.1865, 0.7317, 0.8997], ["O", 0.8475, 0.1843, 0.9649], ["Zr", 0.8589, 0.3701, 0.7294], ["O", 0.3153, 0.6543, 0.9647], ["O", 0.0408, 0.0081, 0.6343], ["O", 0.5881, 0.0609, 0.7981], ["O", 0.3365, 0.209, 0.962], ["O", 0.009, 0.4739, 0.6351], ["Zr", 0.3795, 0.8416, 0.7845], ["O", 0.7673, 0.431, 0.791], ["O", 0.1681, 0.8176, 0.9623], ["O", 0.5104, 0.0119, 0.9627], ["O", 0.0111, 0.1697, 0.6924], ["O", 0.5232, 0.4973, 0.9117], ["O", 0.5309, 0.6629, 0.7046], ["O", 0.3887, 0.0324, 0.7616], ["O", 0.4965, 0.5158, 0.9653], ["O", 0.8675, 0.3348, 0.6883], ["Sr", 0.3783, 0.0488, 0.928], ["O", 0.9661, 0.6861, 0.8469], ["Zr", 0.4991, 0.3383, 0.6631], ["Zr", 0.4668, 0.0239, 0.7206], ["Zr", 0.5352, 0.4866, 0.7231], ["O", 0.8595, 0.1889, 0.9092], ["O", 0.3562, 0.1898, 0.6339], ["O", 0.8375, 0.8913, 0.716], ["Sr", 0.6601, 0.1252, 0.6607], ["Sr", 0.8376, 0.9178, 0.663], ["O", 0.4837, 0.3622, 0.7609], ["O", 0.3093, 0.9106, 0.8192], ["O", 0.6705, 0.4682, 0.697]]}, "definitions": "The barrier for holes is the channel's valence edge less the insulator's, and that for electrons is the insulator's conduction edge less the channel's. By our own rule, the glass's valence edge passes over one filled level for every 20 anions, which in oxides usually puts it 0.2 to 0.7 eV under the highest, and with nitrogen can put it further. Its conduction edge passes over up to as many empty levels that are spread over fewer than ten atoms.", "run_times": ["r²SCAN and HSE06 on the channel's crystal (8 atoms): 8 s on 16 vCPUs (Intel Xeon).", "melt, quench and vibrations of the glass with PET-MAD, 6 runs (100 atoms): 2,258 to 2,387 s each on 4 vCPUs (AMD EPYC).", "r²SCAN relaxation of the glass in the DFT code, 6 runs (100 atoms): 114 to 453 s each on 16 vCPUs (AMD EPYC, Intel Xeon).", "levels of the glass in the DFT code, once with HSE06 and twice with dielectric-dependent PBE0, 6 runs (100 atoms): 224 to 895 s each on 16 vCPUs (AMD EPYC, Intel Xeon).", "melt and quench of the insulator on the channel with PET-MAD, 10 runs (272 atoms): 865 to 20,184 s each on 16 vCPUs (AMD EPYC, Intel Xeon).", "r²SCAN relaxation of the stack in the DFT code, 10 runs (368 atoms): 160 to 778 s each on 16 vCPUs (AMD EPYC, Intel Xeon)."]}